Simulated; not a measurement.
{"formula": "Ba3YScS6", "space_group": "R-3c", "property": "spin–orbit splittings at the band edges", "method": {"name": "r²SCAN with spin–orbit coupling", "program": "dft", "known_error": "In our tests on 11 semiconductors with no atom heavier than tellurium, r²SCAN's split-off energies were typically 5% under the measured ones (in Carrier and Wei, arXiv:cond-mat/0403409), while its gaps are usually too narrow, and its spin splittings have had only one test against measurement (Sakano et al., arXiv:1205.3005)."}, "notes": ["The bands, and so the gap, were made self-consistent with spin–orbit coupling, with no atom moved.", "The crystal has an inversion, which with time reversal keeps every level twofold, so no band's spins are split.", "Coordinates of k are in the reciprocal axes of the conventional cell.", "The remaining notes are on the crystal's structure and ground state.", "The gap in r²SCAN+rVV10 is typically 20 to 30% too narrow, by our tests."], "structure": {"cell": {"a": 12.074, "c": 13.773}, "sites": [["Ba", "18e", 0.377, 0, 0.25], ["Y", "6a", 0, 0, 0.25], ["Sc", "6b", 0, 0, 0], ["S", "36f", 0.0244, 0.1798, 0.3847]], "relaxed_in": "r²SCAN+rVV10", "starting_structure": "a guess, made by putting other elements into another crystal's structure, and relaxing or resizing it with learned potentials"}, "values": {"r²SCAN_gap_without_the_coupling_eV": 2.4, "r²SCAN_gap_with_the_coupling_eV": 2.37, "valence_top_at": "Γ", "conduction_bottom_at": "near k = (0.33, 0.33, 0)", "valence_split_off_energy_eV": 0.12, "valence_spin_splitting_meV": 0, "valence_spin_splitting_coefficient_α_eV_Å": 0, "conduction_spin_splitting_meV": 0, "conduction_spin_splitting_coefficient_α_eV_Å": 0}, "ground_state": {"method": "r²SCAN+rVV10", "program": "dft", "energy_above_hull_meV_per_atom": 0, "magnetic_order": "none"}, "notes_on_the_results": {"notes": ["Without the coupling, the valence edge at Γ has three levels within 20 meV. With it, the second pair of levels there lies 12 meV lower than the first, and the third 126 meV lower. That fits one threefold level which the crystal field has split, with a split-off energy of 119 meV, though the levels' orbitals weren't examined.", "Without the coupling, the conduction edge isn't a threefold level that lies clear of the other bands, so it gets no split-off energy."]}, "run_times": {"this_property": ["r²SCAN single point, 2 runs (22 atoms): 11 s (3×3×3 k-mesh) and 18 s (80 k-points) on 4 vCPUs (AMD EPYC).", "r²SCAN single point with band energies, 3 runs (22 atoms, 3×3×3 k-mesh): from 11 s (bands at 19 k-points) to 16 s (bands at 25 k-points) on 16 vCPUs, summing to 39 s.", "r²SCAN+SOC single point with band energies (22 atoms, 3×3×3 k-mesh, with a search for the band edges over many further k-points): 24 s on 16 vCPUs (AMD EPYC).", "Together these used 19 vCPU-minutes."]}}